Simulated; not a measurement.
{"formula": "C15H13NO2", "space_group": "P-1", "property": "band gap", "method": {"name": "HSE06, without phonons or spin–orbit coupling, but for the values that name the coupling", "program": "dft", "known_error": ""}, "notes": ["Coordinates of k are in the reciprocal axes of the conventional cell."], "structure": {"cell": {"a": 6.922, "b": 7.393, "c": 12.025, "alpha": 98.32, "beta": 99.36, "gamma": 110.57}, "sites": [["C", "2i", 0.0086, 0.1884, 0.2042], ["C", "2i", 0.0008, 0.9812, 0.7561], ["C", "2i", 0.076, 0.0274, 0.36], ["C", "2i", 0.0914, 0.3679, 0.2829], ["C", "2i", 0.1613, 0.2075, 0.437], ["C", "2i", 0.1694, 0.3823, 0.4008], ["C", "2i", 0.2543, 0.5742, 0.4791], ["C", "2i", 0.316, 0.6494, 0.0691], ["C", "2i", 0.3288, 0.6093, 0.5943], ["C", "2i", 0.4091, 0.8407, 0.157], ["C", "2i", 0.4162, 0.7986, 0.6753], ["C", "2i", 0.4148, 0.0178, 0.1272], ["C", "2i", 0.4247, 0.9772, 0.6449], ["C", "2i", 0.4913, 0.8473, 0.2727], ["C", "2i", 0.4979, 0.8055, 0.7911], ["H", "2i", 0.0481, 0.822, 0.8867], ["H", "2i", 0.0931, 0.5004, 0.2538], ["H", "2i", 0.0678, 0.8924, 0.3873], ["H", "2i", 0.1544, 0.5625, 0.0746], ["H", "2i", 0.2238, 0.2136, 0.5267], ["H", "2i", 0.2553, 0.6968, 0.4388], ["H", "2i", 0.3076, 0.673, -0.0187], ["H", "2i", 0.3249, 0.4852, 0.634], ["H", "2i", 0.3498, 0.0177, 0.0388], ["H", "2i", 0.3626, 0.9778, 0.5562], ["H", "2i", 0.4075, 0.5572, 0.0819], ["H", "2i", 0.4925, 0.6691, 0.8166], ["H", "2i", 0.4898, 0.7112, 0.2973], ["O", "2i", 0.1238, 0.3217, 0.796], ["O", "2i", 0.1421, 0.1767, 0.9396], ["N", "2i", 0.0942, 0.1715, 0.8358]], "relaxed_in": "r²SCAN+rVV10", "starting_structure": "a measured one from the Crystallography Open Database"}, "values": {"band_gap_eV": 2.22, "gap_type": "indirect", "valence_top_at": "Γ", "conduction_bottom_at": "zone-boundary point k = (0, 0.5, 0)", "least_direct_gap_eV": 2.26, "least_direct_gap_at": "zone-boundary point k = (0, 0.5, 0)", "band_gap_with_spin_orbit_eV": 2.22}, "ground_state": {"method": "r²SCAN+rVV10", "program": "dft", "energy_above_hull_meV_per_atom": 277, "band_gap_eV": 1.61, "magnetic_order": "none"}, "notes_on_the_results": {"notes": ["Spin–orbit coupling doesn't change the gap in r²SCAN on this structure, and so is taken not to change HSE06's.", "The remaining notes are on the crystal's structure and ground state.", "Its volume ends 8% smaller than in the measured structure from which it began. The calculation leaves out thermal and zero-point expansion."]}, "run_times": {"this_property": ["HSE06 single point with band energies (62 atoms, 18 k-points, bands at 6 k-points): 32 s on 32 vCPUs (Intel Xeon).", "r²SCAN single point, 2 runs (62 atoms): 5 s (18 k-points) and 35 s (90 k-points) on 16 vCPUs.", "r²SCAN single point with band energies, 3 runs (62 atoms, 18 k-points): from 6 s (bands at 15 k-points) to 16 s (bands at 109 k-points) on 16 vCPUs (AMD EPYC), summing to 30 s.", "r²SCAN+SOC single point with band energies (62 atoms, 18 k-points, with a search for the band edges over many further k-points): 15 s on 16 vCPUs (AMD EPYC).", "Together these used 40 vCPU-minutes.", "Of these, the runs added for a study of the band edges with spin–orbit coupling (methods run: r²SCAN, r²SCAN+SOC) used 23 vCPU-minutes.", "A calculation may also rest on runs that weren't added for it."]}}